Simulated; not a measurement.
{"formula": "BaMg(SeO4)2", "space_group": "R-3", "property": "relaxed structure and formation energy", "method": {"name": "r²SCAN", "program": "dft", "known_error": "On oxides and halides in our tests, it missed measured formation enthalpies by 0.07 eV per atom and volumes by 1% on average. Its competing phases and elements may have used any of our builds. Put on one zero, their energies agreed within 0.13 meV per atom in nine of ten, but about one magnetic run in fifty ended in another state."}, "notes": ["A learned potential took the relaxation's first steps, and DFT finished it. No distortion of lower symmetry was looked for, except any that an order of spins or orbitals brings, so the crystal may be unstable against one.", "The hull is built from a list of measured and predicted phases of these elements, in the same method. Most of those were relaxed by a learned potential and then loosely by DFT, which in a few left the potential's cell as it was.", "A label such as O1 counts that element's sites, in the structure's order.", "The formation energy is relative to bcc Ba, hcp Mg, trigonal Se and O₂ molecules.", "Our list of phases has no other structure of this formula, so none was compared.", "The gap in r²SCAN is typically 20 to 30% too narrow, by our tests."], "structure": {"cell": {"a": 5.044, "c": 22.519}, "sites": [["Ba", "3a", 0, 0, 0], ["Mg", "3b", 0, 0, 0.5], ["Se", "6c", 0, 0, 0.2417], ["O", "6c", 0, 0, 0.3151], ["O", "18f", 0.0129, 0.3612, 0.8882]], "relaxed_in": "r²SCAN", "before_relaxation": {"source": "a calculated one from the Alexandria database", "space_group": "R-3", "cell": {"a": 5.118, "c": 23.149}, "sites": [["Ba", "3a", 0, 0, 0], ["Mg", "3b", 0, 0, 0.5], ["Se", "6c", 0, 0, 0.241], ["O", "6c", 0, 0, 0.3137], ["O", "18f", 0.0107, 0.3613, 0.888]]}}, "values": {"formation_energy_eV_per_atom": -1.703, "energy_above_hull_meV_per_atom": 18, "cohesive_energy_eV_per_atom": 4.33, "band_gap_eV": 4.64, "gap_is_direct": false, "least_direct_gap_eV": 4.67, "density_g_per_cm3": 4.49, "volume_Å3_per_atom": 13.78, "magnetic_order": "none", "dimensions_of_bonding": 3, "is_polar": false, "nearest_neighbours_Å": {"Se–O": 1.64, "Mg–O": 2.09, "Ba–O": 2.94}, "neighbours": {"Ba": "12 O (6 at 2.94 and 6 at 3.09 Å) [distorted BaO₁₂ cuboctahedron]", "Mg": "6 O at 2.09 Å [MgO₆ octahedron]", "Se": "4 O (3 at 1.64 and 1 at 1.65 Å) [SeO₄ tetrahedron, angles 106 to 113°]", "O1": "1 Se at 1.65 Å and 3 Ba at 2.94 Å", "O2": "1 Se at 1.64 Å, 1 Mg at 2.09 Å and 1 Ba at 3.09 Å"}, "lowest_mixture_of_other_formulas": [{"formula": "BaSeO4", "space_group": "Pnma", "share_of_atoms": 0.5, "formation_energy_eV_per_atom": -1.875, "structure_is_from": "the Materials Project"}, {"formula": "MgSeO4", "space_group": "Cmcm", "share_of_atoms": 0.5, "formation_energy_eV_per_atom": -1.567, "structure_is_from": "the Materials Project"}], "energy_above_that_mixture_meV_per_atom": 18}, "notes_on_the_results": {"notes": ["Through its 12 O, Ba shares edges with 6 Ba and 6 Se, and corners with 6 Mg. Through its 6 O, Mg shares corners with 6 Ba and 6 Se. Through its 4 O, Se shares edges with 3 Ba, and corners with 3 Mg.", "No moments survive from a start with parallel spins.", "The band gap is indirect, from the zone-boundary point k = (0, 0, 1.5) to Γ. The least direct gap lies at Γ. Here k is in the reciprocal axes of the conventional cell."]}, "run_times": {"relaxation_and_ground_state": ["The learned potential PET-MAD, first guess at the structure, which DFT may not use (12 atoms): 11 s on 4 vCPUs (Intel Xeon).", "r²SCAN single point, 2 runs (12 atoms): 16 s (64 k-points, spin-polarised) and 22 s (256 k-points) on 4 vCPUs (Intel Xeon).", "r²SCAN relaxation (12 atoms, 64 k-points, 5 steps): 18 s on 4 vCPUs (Intel Xeon).", "r²SCAN single point with band energies, 2 runs (12 atoms, 64 k-points): 14 s (bands at 13 k-points) and 25 s (bands at 68 k-points) on 4 vCPUs (Intel Xeon).", "Together these used 7.1 vCPU-minutes."]}}